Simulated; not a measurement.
{"formula": "Ba2InWO6", "space_group": "I4/mmm", "property": "orbital make-up of the electronic states", "method": {"name": "r²SCAN+U (U = 3 eV on W), with Löwdin's projections of the states", "program": "our DFT code", "known_error": "In our tests on eleven compounds of Cr to Ni, VASP's U, which acts on other orbitals than our DFT code's, gave the d states 1 to 9 points more of the valence edge, in one made the lowest empty state another band's, and moved the d states' centre up by up to 0.4 eV and the anion's p down by up to 0.6 in the five where those were compared, while another choice of orbitals often changes a share by 10 to 60% of itself."}, "notes": ["Our DFT code projects the states on free atoms' orbitals, made orthogonal by Löwdin's method, and our own script averages over energy, so counts and shares are approximate.", "A shell's centre is the mean energy of the middle 80% of its filled states, over all its element's atoms, and its marks are the means around their 10% and 90% points. Its count includes its share of the bonds, so a formally empty shell has one too.", "What a shell has below the lowest energy that is counted, as in the 2s bands of N, O and F, is left out, so its count can be short.", "Energies are from the valence-band top, and states are counted down to −12 eV, or −17 for Ba 5p and In 5s. A shell may have gaps between its marks, so its centre is a mean and needn't be a level. Weight in a distant band can pull a mark far out, and the centre too.", "The U lowers the filled states of the shell that it acts on and raises the empty ones, so these figures depend on its size.", "The shares of the highest filled and the lowest empty state are means over any states that are degenerate with them. Those within 0.3 eV can differ, since a flatter band nearby can outweigh that state.", "The rest of the states lies in shells that aren't named, such as most elements' outer s, or in no orbital, as between the atoms. Most metals' empty p shells aren't projected on, so their neighbours' counts and shares take in part of that weight.", "The empty d shell of Ba is projected on for the shares, and not for the counts.", "The d shell of Ba is wide enough to take in part of the neighbours' states, so its weight in the filled states can be too high.", "These states are calculated without spin–orbit coupling, which would split Ba 5p, In 5p and W 5d.", "The remaining notes are on the crystal's structure and ground state.", "The gap in r²SCAN+U may be too narrow, but a U on Mo or W can also open a gap in a crystal that is really a metal.", "The magnetic orders were compared without spin–orbit coupling, which is strong on W, and can change which is lowest.", "r²SCAN+U can choose the wrong magnetic order, or give one to a crystal that really has none.", "A U can give moments to a compound with one d electron that really has none, as it does the metal SrVO₃, and VO₂, whose ions really pair."], "caution": "The crystal's structure or ground state is in some doubt; see the notes after the results.", "values": {"filled_shells": {"Ba 5p": {"electrons_per_atom": 5.9, "centre_eV": -12.72, "lower_mark_eV": -13.0, "upper_mark_eV": -11.7}, "In 5s": {"electrons_per_atom": 0.5, "centre_eV": -7.85, "lower_mark_eV": -8.4, "upper_mark_eV": -5.7}, "In 5p": {"electrons_per_atom": 0.7, "centre_eV": -5.65, "lower_mark_eV": -7.0, "upper_mark_eV": -3.3}, "W 5d": {"electrons_per_atom": 3.2, "centre_eV": -5.29, "lower_mark_eV": -7.0, "upper_mark_eV": -0.7}, "O 2p": {"electrons_per_atom": 5.0, "centre_eV": -4.11, "lower_mark_eV": -6.6, "upper_mark_eV": -2.7}}, "shares_within_0.3_eV_of_the_valence_band_top_percent": {"W 5d": 50, "O 2p": 42, "Ba 5d": 5, "In 5p": 1, "the rest": 3}, "shares_within_0.3_eV_of_the_conduction_band_bottom_percent": {"W 5d": 66, "O 2p": 21, "Ba 5d": 8, "In 5p": 1, "the rest": 4}, "shares_of_the_highest_filled_state_percent": {"O 2p": 48, "W 5d": 47, "Ba 5d": 2, "In 5p": 1, "the rest": 3}, "shares_of_the_lowest_empty_state_percent": {"W 5d": 68, "O 2p": 18, "Ba 5d": 10, "the rest": 5}}, "structure": {"cell": {"a": 5.896, "c": 8.173}, "sites": [["Ba", "4d", 0, 0.5, 0.25], ["In", "2a", 0, 0, 0], ["W", "2b", 0, 0, 0.5], ["O", "4e", 0, 0, 0.2661], ["O", "8h", 0.2577, 0.2577, 0]], "relaxed_in": "r²SCAN+U (U = 3 eV on W)", "starting_structure": "a calculated one from the Alexandria database"}, "ground_state": {"method": "r²SCAN+U", "program": "our DFT code", "energy_above_hull_meV_per_atom": 22, "magnetic_order": "antiferromagnetic"}, "notes_on_the_results": {"notes": ["The highest energy at which Ba 5p holds most of the states is −12.40 eV, and the next band begins 3.75 eV above that.", "The remaining notes are on the crystal's structure and ground state.", "The electrons with a U may settle in several states, and this is the lowest that a search found in this cell."]}, "run_times": {"this_property": ["Our DFT code, r²SCAN+U single point with density of states, 2 runs (20 atoms, 75 k-points, 700-point k-mesh for the density of states, spin-polarised): 63 to 69 s each on 16 vCPUs (AMD EPYC).", "Of these, the runs added for the analysis of the shells (methods run: r²SCAN+U) used 18 vCPU-minutes.", "Of these, the runs added for the analysis of the band edges (methods run: r²SCAN+U) used 17 vCPU-minutes.", "A calculation may also rest on runs that weren't added for it."]}}